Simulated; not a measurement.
{"formula": "GaVO3", "space_group": "P2_1/m", "property": "orbital make-up of the electronic states", "method": {"name": "r²SCAN+U (U = 1 eV on V), with Löwdin's projections of the states", "program": "our DFT code", "known_error": "In our tests on eleven compounds of Cr to Ni, VASP's U, which acts on other orbitals than our DFT code's, gave the d states 1 to 9 points more of the valence edge, in one made the lowest empty state another band's, and moved the d states' centre up by up to 0.4 eV and the anion's p down by up to 0.6 in the five where those were compared, while another choice of orbitals often changes a share by 10 to 60% of itself."}, "notes": ["Our DFT code projects the states on free atoms' orbitals, made orthogonal by Löwdin's method, and our own script averages over energy, so counts and shares are approximate.", "A shell's centre is the mean energy of the middle 80% of its filled states, over all its element's atoms, and its marks are the means around their 10% and 90% points. Its count includes its share of the bonds, so a formally empty shell has one too.", "What a shell has below the lowest energy that is counted, as in the 2s bands of N, O and F, is left out, so its count can be short.", "Energies are from the valence-band top, and states are counted down to −12 eV, or −17 for Ga 4s. A shell may have gaps between its marks, so its centre is a mean and needn't be a level. Weight in a distant band can pull a mark far out, and the centre too.", "The U lowers the filled states of the shell that it acts on and raises the empty ones, so these figures depend on its size.", "The shares of the highest filled and the lowest empty state are means over any states that are degenerate with them. Those within 0.3 eV can differ, since a flatter band nearby can outweigh that state.", "The rest of the states lies in shells that aren't named, such as most elements' outer s, or in no orbital, as between the atoms. Most metals' empty p shells aren't projected on, so their neighbours' counts and shares take in part of that weight.", "The remaining notes are on the crystal's structure and ground state.", "In our tests on oxides, the gap in r²SCAN with a U missed measured ones by 0.5 eV on average, and was about as often too wide as too narrow.", "r²SCAN+U can choose the wrong magnetic order, or give one to a crystal that really has none."], "caution": "The crystal's structure or ground state is in some doubt; see the notes after the results.", "structure": {"cell": {"a": 5.068, "b": 3.118, "c": 7.317, "beta": 100.73}, "sites": [["Ga", "2e", 0.1533, 0.25, 0.1538], ["V", "2e", 0.2748, 0.25, 0.582], ["O", "2e", 0.4662, 0.25, 0.36], ["O", "2e", 0.7881, 0.25, 0.9628], ["O", "2e", 0.966, 0.25, 0.3579]], "relaxed_in": "r²SCAN+U (U = 1 eV on V)", "starting_structure": "a calculated one from the Alexandria database"}, "values": {"filled_shells": {"Ga 4s": {"electrons_per_atom": 0.5, "centre_eV": -6.89, "lower_mark_eV": -7.7, "upper_mark_eV": -4.4}, "Ga 4p": {"electrons_per_atom": 0.7, "centre_eV": -4.9, "lower_mark_eV": -6.4, "upper_mark_eV": -2.9}, "V 3d": {"electrons_per_atom": 3.1, "centre_eV": -2.22, "lower_mark_eV": -5.8, "upper_mark_eV": -0.2}, "O 2p": {"electrons_per_atom": 5.0, "centre_eV": -4.05, "lower_mark_eV": -6.5, "upper_mark_eV": -2.1}}, "shares_within_0.3_eV_of_the_valence_band_top_percent": {"V 3d": 74, "O 2p": 23, "Ga 4p": 1, "the rest": 2}, "shares_within_0.3_eV_of_the_conduction_band_bottom_percent": {"V 3d": 81, "O 2p": 10, "Ga 4p": 2, "Ga 4s": 1, "the rest": 6}, "shares_of_the_highest_filled_state_percent": {"V 3d": 70, "O 2p": 27, "the rest": 2}, "shares_of_the_lowest_empty_state_percent": {"V 3d": 80, "O 2p": 9, "Ga 4s": 3, "Ga 4p": 1, "the rest": 6}}, "ground_state": {"method": "r²SCAN+U", "program": "our DFT code", "energy_above_hull_meV_per_atom": 114, "magnetic_order": "antiferromagnetic"}, "notes_on_the_results": {"notes": ["The remaining notes are on the crystal's structure and ground state.", "The crystal lies 114 meV per atom above another structure of this formula, one from our own calculations in space group C2/c.", "The electrons with a U may settle in several states, and this is the lowest that a search found in this cell."]}, "run_times": {"this_property": ["Our DFT code, r²SCAN+U single point with density of states (20 atoms, 80 k-points, 792-point k-mesh for the density of states, spin-polarised): 79 s on 16 vCPUs (AMD EPYC)."]}}